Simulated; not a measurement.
{"formula": "GdPdBi", "space_group": "F-43m", "property": "relaxed structure and ground state", "method": {"name": "LAK", "program": "VASP 6.6.1", "in_general": "The crystal is relaxed with density functional theory in VASP, a plane-wave PAW code, using LAK, a meta-GGA functional, with spin. DFT starts from a learned potential's guess (PET-MAD or PET-OMat) where that lies near the starting structure, and from the starting structure too where the guess goes far. A few collinear magnetic orders are tried wherever a moment survives, and the relaxation keeps the starting symmetry unless such an order lowers it. All this is at 0 K, for perfectly ordered crystals, without zero-point energy, spin–orbit coupling, a Hubbard U or long-range dispersion forces. VASP gives the energies, forces and stresses, and our own optimiser moves the atoms and the cell, with the stress corrected for the finite cutoff."}, "structure": {"cell": {"a": 6.88}, "sites": [["Gd", "4a", 0, 0, 0], ["Pd", "4c", 0.25, 0.25, 0.25], ["Bi", "4b", 0.5, 0.5, 0.5]], "relaxed_in": "LAK", "starting_structure": "a calculated one from the Materials Project", "before_relaxation": {"space_group": "F-43m", "cell": {"a": 6.736}, "sites": [["Gd", "4a", 0, 0, 0], ["Pd", "4c", 0.25, 0.25, 0.25], ["Bi", "4b", 0.5, 0.5, 0.5]]}}, "values": {"volume_Å3_per_atom": 27.14, "density_g_per_cm3": 9.64, "formation_energy_eV_per_atom": -0.844, "band_gap_eV": 0.0, "magnetic_order": "antiferromagnetic", "net_spin_moment_μB_per_formula_unit": 0.0, "largest_atomic_spin_moment_μB": 7.09}, "notes_on_the_results": {"notes": ["Relaxed GdPdBi: space group F-43m, 3 atoms in the primitive cell, 27.14 Å³ per atom, 9.64 g/cm³", "Neighbours: Gd has 4 Pd at 2.98 Å and 6 Bi at 3.44 Å. Pd has 4 Gd at 2.98 Å and 4 Bi at 2.98 Å. Bi has 4 Pd at 2.98 Å and 6 Gd at 3.44 Å.", "Formation energy: −0.844 eV per atom, from ferromagnetic hcp Gd (space group P6_3/mmc), fcc Pd (space group Fm-3m, ferromagnetic in LAK, unlike the real metal) and rhombohedral Bi (space group R-3m).", "Magnetism: antiferromagnetic, with no net moment. Spins are opposed in half of the Gd–Gd pairs at 4.87 Å and in all at 6.88 Å. The spins form alternating (111) layers, 4.0 Å apart. The moments within atomic spheres, whose radii are about 0.4 of each atom's shortest bond and so grow with it, are Gd ±7.09, Pd ±0.03 μB.", "This is the lowest state found from four collinear starts. On the structure relaxed from parallel spins, rougher runs with fewer k-points give the states these energies in meV per Gd, by the share of Gd–Gd pairs that are opposed: this order (half at 4.87 Å and all at 6.88 Å), −8.7; 2/3 at 4.87 Å and 1/3 at 6.88 Å, −2.4; 2/3 at 4.87 Å and none at 6.88 Å, −0.3; parallel, 0. With the full k-points, and relaxed only where that promised a gain, this state lies 8.3 meV per Gd below parallel spins. This order promised next to none, so its structure is the one to which the parallel start relaxed.", "Band gap (LAK): none, or under 0.05 eV, as the valence and conduction bands touch or nearly do. The density of states at the Fermi level, averaged over about 0.1 eV, is under 0.02 per eV per atom."]}, "run_times": {"this_calculation": ["VASP, LAK single point, 6 runs (spin-polarised, light settings): from 56 s (3 atoms, 4×4×4 k-mesh) to 5.9 min (6 atoms, 256 k-points) on 4 vCPUs (AMD EPYC), summing to 17 min.", "VASP, LAK single point, 2 runs (spin-polarised): 7.7 min (12 atoms, 128 k-points, light settings) and 9.6 min (6 atoms, 864 k-points) on 16 vCPUs (AMD EPYC).", "The learned potential PET-OMat, finite-difference Hessian to precondition DFT's relaxation, 2 runs (3 atoms): 6 to 9 s each on 4 vCPUs (AMD EPYC).", "VASP, LAK relaxation (3 atoms, 7×7×7 k-mesh, spin-polarised, 4 steps): 8.0 min on 4 vCPUs (AMD EPYC).", "VASP, LAK relaxation, 2 runs (3 atoms, spin-polarised, 3 steps): 4.7 min (12×12×12 k-mesh) and 5.2 min (11×11×11 k-mesh) on 16 vCPUs (AMD EPYC).", "VASP, LAK single point with band energies (6 atoms, 864 k-points, bands at 383 k-points, spin-polarised): 58 min on 16 vCPUs (AMD EPYC).", "Together these used 24 vCPU-hours."]}}